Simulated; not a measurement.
{"subject": "Diffusion of one Sn adatom on Nb(100)", "series": ["Adatoms on Nb(100), in which the adatom changes", "Sn adatoms on metals' bcc (100) faces, in which the substrate's metal changes"], "substrate": "The cell has Nb₉₆ and one adatom, in 13.17 × 13.17 Å at 90°, and is 23.7 Å high. It was cut from the bcc crystal (a = 3.294 Å in r²SCAN+rVV10), and its lowest 32 atoms are held. The clean slab was relaxed in each semilocal method, also from one random shake, which found nothing lower by over 0.02 eV. No other reconstruction was tried, whatever the real face does.", "method": {"r²SCAN+rVV10": "Plane-wave PAW in the DFT code, with a cutoff of 450 eV (the middle of a smooth one), 3 × 3 k-points centred on Γ, Gaussian smearing of 0.15 eV extrapolated to zero, and a dipole correction. Sites and saddles were run without spin, unless a test of each found a lower magnetic state. Each site and saddle is converged to 0.03 eV/Å on DFT's own forces, and each saddle's DFT curvature along its path is negative or nearly zero, unless a doubt says otherwise. Forces had an SCF tolerance of 1e-6 eV an atom, which is looser than the default. Each energy had the default, and the program's search for lower electronic states.", "PBEsol": "Converged in the same way at its own lattice constant (-0.7%), with a cutoff of 420 eV. Its points began at r²SCAN+rVV10's, and it had no search of its own for other sites or paths.", "RPBE": "Converged in the same way at its own lattice constant (+1.1%), with a cutoff of 420 eV. Its points began at r²SCAN+rVV10's, and it had no search of its own for other sites or paths.", "search": "The learned potential PET-MAD-S v1.6.0, corrected to this case's 22 r²SCAN+rVV10 points, proposed the structures. From 5 unlike places it found 1 site and traced 1 path between sites, and 2 exchanges with one surface atom, of which DFT followed the lowest if it came within about 0.6 eV of the hops. Every energy here is DFT's, but which sites a saddle joins, and the stability of each point in other directions, rest on that corrected potential.", "left_out": "The energies have no zero-point or thermal part, and no spin–orbit coupling. The cell is neutral, and the surface has no defects but those named."}, "known_errors": ["Against 87 measured barriers on flat faces, mostly of metals, r²SCAN+rVV10's median error is 26% (0.08 eV), more often too high than too low, which misses our mark of 20%. Between cases that share an adatom or a substrate and differ by over 0.1 eV, it has the right order in 169 of 186 pairs, with a mean error of 47% of the mean difference. The measurements have errors too, and those of different laboratories sometimes differ severalfold. On the 67 that all three have, the median errors are 25% in r²SCAN+rVV10, 26% in PBEsol and 19% in RPBE.", "Against 26 measured adsorption energies of metal atoms, nearly all on metals, r²SCAN+rVV10's median error is 26% (0.53 eV; always guessing the measured median gives 15%), and it binds too strongly in 21. That misses our mark of 10%.", "A harder search from other starts, begun on another potential, was made for 24 random cases of this sort. It changed none of 31 barriers by over 0.03 eV, and 2 more had a value in only one of the searches. Rearranged structures are only met by chance, and it met one over 0.1 eV below the usual search's lowest in 1 of those cases. In one its lowest site was 1.6 eV (20%) higher.", "In 15 random cases on flat metals, two more layers with a finer k-mesh and more vacuum changed barriers by a mean of 0.01 eV (2% of their mean size) and at most 0.03 eV, and adsorption energies by a mean of 0.04 eV (1% or less of their mean size) and at most 0.14 eV. In 1 case the larger cell gave no barrier. In one more the two cells' lowest sites were unlike structures, 2.8 eV apart.", "In 11 random cases on flat metals, a wider cell changed barriers by a mean of 0.01 eV (3% of their mean size) and at most 0.07 eV, and adsorption energies by a mean of 0.04 eV (1% of their mean size) and at most 0.11 eV. In one more the two cells' lowest sites were unlike structures, 1.1 eV apart."], "meanings": "An adsorption energy is from the clean slab and the free atom, and is negative where the atom binds. A barrier for hopping is the highest saddle on the lowest route that was found from the adatom's lowest site to a copy of it, less that site's energy. A structure counts as rearranged, and not as a site, if an atom of the slab has left its place, or if the adatom lies over 2 Å below where it would touch the slab from above (by covalent radii). In an exchange the adatom takes a surface atom's place, and that atom becomes the adatom. Its barrier also counts from the lowest site.", "energies_eV": {"barrier for hopping, in the easiest direction": {"r²SCAN+rVV10": 1.499, "PBEsol": 1.405, "RPBE": 1.329}, "barrier for exchange with a surface atom": {"r²SCAN+rVV10": 1.643, "PBEsol": 1.513, "RPBE": 1.499}, "adsorption energy": {"r²SCAN+rVV10": -5.373, "PBEsol": -5.376, "RPBE": -4.425}, "energy after an exchange, from the adatom's lowest site": {"r²SCAN+rVV10": 1.113}}, "agreement_between_methods": ["The barrier for hopping spans 0.170 eV among these 3 methods, or 12% of their mean size.", "The adsorption energy spans 0.951 eV among these 3 methods, or 19% of their mean size.", "Of the easiest hop and exchange, the easiest hop is lower in r²SCAN+rVV10, PBEsol and RPBE.", "They agree on the sign of each energy that more than one of them gives."], "rates_per_second": {"about": "At 25, 100, 250 and 400 °C, for crossing one copy of that saddle from the site that its barrier counts from, by transition-state theory with no tunnelling or recrossing. Every method takes r²SCAN+rVV10's prefactors, which treat the adatom alone, on a held slab, as a quantum harmonic oscillator. The prefactors haven't been checked against measurements, and an error of 0.1 eV in a barrier changes a rate 49-fold at 25 °C and 5.6-fold at 400 °C.", "hopping, in the easiest direction": {"prefactor": "3.3e12, 3.3e12, 3.2e12, 3.2e12 (from vibrations of 3.5, 3.5 and 4.0 THz at the site, and 3.4 and 4.4 THz across the saddle)", "r²SCAN+rVV10": "1.5e-13, 1.8e-8, 1.2e-2, 1.9e1", "PBEsol": "5.8e-12, 3.4e-7, 9.5e-2, 9.8e1", "RPBE": "1.1e-10, 3.7e-6, 5.1e-1, 3.6e2", "fastest_over_slowest": "7.5e2, 2.0e2, 43, 19"}, "exchange with a surface atom": {"prefactor": "3.3e12, 3.3e12, 3.2e12, 3.2e12 (assumed to be that for hopping in the easiest direction, so these rates may be tenfold off or more)", "r²SCAN+rVV10": "5.5e-16, 2.1e-10, 4.8e-4, 1.6e0", "PBEsol": "8.7e-14, 1.2e-8, 8.6e-3, 1.5e1", "RPBE": "1.5e-13, 1.8e-8, 1.2e-2, 1.9e1", "fastest_over_slowest": "2.7e2, 88, 24, 12"}}, "routes_in_r²SCAN+rVV10": {"barrier for hopping, in the easiest direction": "Routes of this height span the whole plane. On the corrected potential one of them has 1 move, of 3.3 Å, and advances by (-3.3, 0.0) Å.", "barrier for exchange with a surface atom": "On the corrected potential the Nb atom that is pushed out ends 4.9 Å from where the adatom was."}, "sites_and_saddles_in_r²SCAN+rVV10": {"lowest site": {"place": "a fourfold hollow", "nearest_neighbours_A": "4 Nb at 2.87, 1 Nb at 3.08", "height_over_the_clean_slab's_outermost_atom_A": 1.65, "most_displaced_atom_of_the_slab": "Nb, by 0.11 Å", "adatom's_Bader_charge_e": -0.83, "adatom's_Hirshfeld_moment_muB": 0.0, "change_in_the_work_function_eV": 0.24, "atoms_around_the_adatom_A": "Sn 0.00 0.00 0.00; Nb 1.70 1.70 -1.57; Nb 1.70 -1.70 -1.57; Nb -1.70 -1.70 -1.57; Nb -1.70 1.70 -1.57; Nb 0.00 0.00 -3.08"}, "saddle of the hop": {"energy_over_the_lowest_site_eV": 1.499, "place": "a bridge", "nearest_neighbours_A": "2 Nb at 2.72", "height_over_the_clean_slab's_outermost_atom_A": 1.63, "most_displaced_atom_of_the_slab": "Nb, by 0.60 Å", "adatom's_Bader_charge_e": -0.52, "adatom's_Hirshfeld_moment_muB": 0.0, "change_in_the_work_function_eV": 0.21, "adatom's_rough_share_of_the_motion_along_the_path": 0.92, "atoms_around_the_adatom_A": "Sn 0.00 0.00 0.00; Nb 0.00 -2.24 -1.55; Nb 0.00 2.24 -1.55; Nb 1.57 0.00 -2.95; Nb -1.57 0.00 -2.95; Nb -3.15 -1.67 -1.61; Nb 3.15 1.67 -1.61; Nb 3.15 -1.67 -1.61; Nb -3.15 1.67 -1.61"}, "saddle of the exchange": {"energy_over_the_lowest_site_eV": 1.643, "nearest_neighbours_A": "1 Nb at 2.84, 1 Nb at 2.89, 2 Nb at 2.92, 1 Nb at 3.34", "height_over_the_clean_slab's_outermost_atom_A": 1.15, "most_displaced_atom_of_the_slab": "Nb, by 1.84 Å, with its neighbours 2 Nb at 2.59, 1 Nb at 2.68, 1 Sn at 2.89, 1 Nb at 2.98 Å", "adatom's_Bader_charge_e": -0.76, "adatom's_Hirshfeld_moment_muB": 0.0, "change_in_the_work_function_eV": 0.19, "adatom's_rough_share_of_the_motion_along_the_path": 0.44, "atoms_around_the_adatom_A": "Sn 0.00 0.00 0.00; Nb 0.75 -0.75 -2.64; Nb -2.04 2.04 -0.19; Nb -0.96 -2.54 -1.06; Nb 2.54 0.96 -1.06; Nb 2.22 -2.22 -1.15; Nb -2.47 -0.66 -2.42; Nb 0.66 2.47 -2.42"}, "end of the exchange": {"energy_over_the_lowest_site_eV": 1.113, "nearest_neighbours_A": "1 Nb at 2.86, 1 Nb at 2.92, 2 Nb at 2.97, 1 Nb at 2.98, 2 Nb at 3.26, 2 Nb at 3.27, 1 Nb at 3.40", "height_over_the_clean_slab's_outermost_atom_A": 0.37, "most_displaced_atom_of_the_slab": "Nb, by 3.02 Å, with its neighbours 2 Nb at 2.54, 1 Nb at 2.59 Å", "place": "in the place of the atom that it pushed out", "adatom's_Bader_charge_e": -0.67, "adatom's_Hirshfeld_moment_muB": 0.0, "change_in_the_work_function_eV": -0.02, "atoms_around_the_adatom_A": "Sn 0.00 0.00 0.00; Nb -1.84 1.84 1.19; Nb 1.64 -1.64 -1.78; Nb -1.67 -1.65 -1.81; Nb 1.65 1.67 -1.81; Nb -1.66 1.66 -1.84; Nb -3.25 0.22 -0.16; Nb -0.22 3.25 -0.16; Nb -0.07 -3.25 -0.32; Nb 3.25 0.07 -0.32; Nb 0.01 -0.01 -3.40"}}, "clean_surface": {"work_function_eV": {"r²SCAN+rVV10": 3.64, "PBEsol": 3.66, "RPBE": 3.39}, "top_layer's_d_band_centre_from_the_Fermi_level_eV": {"r²SCAN+rVV10": {"Nb": 0.66}}}, "free_atom": {"moment_muB": {"r²SCAN+rVV10": 2.0, "PBEsol": 2.0, "RPBE": 2.0}, "has_fractional_occupations_in": ["PBEsol"]}, "run_times": ["r²SCAN+rVV10 relaxation of a bulk metal in the DFT code (1 atoms): 10 s on 8 vCPUs (AMD EPYC).", "r²SCAN+rVV10 relaxation of a clean slab (96 atoms): 1,505 s on 16 vCPUs (AMD EPYC).", "search for sites and paths on the learned potential PET-MAD-S v1.6.0 (97 atoms): 295 s on 8 vCPUs (AMD EPYC).", "r²SCAN+rVV10 single points that steer the search in the DFT code, 3 runs (97 atoms): 15 to 21 s each on one H100.", "search for sites and paths on the learned potential PET-MAD-S v1.6.0, corrected to the DFT points so far, 3 runs (97 atoms): 102 to 413 s each on 8 vCPUs (AMD EPYC, Intel Xeon).", "r²SCAN+rVV10 points that settle a minimum, and its search for lower states, in the DFT code, 2 runs (97 atoms): 95 to 125 s each on one H100.", "r²SCAN+rVV10 points that settle a saddle, and its search for lower states, in the DFT code, 2 runs (97 atoms): 122 to 181 s each on one H100.", "r²SCAN+rVV10 single point of a clean slab, with the search for lower states, in the DFT code (96 atoms): 2,869 s on 16 vCPUs (Intel Xeon).", "r²SCAN+rVV10 states of a free atom in the DFT code (1 atoms): 148 s on 8 vCPUs (AMD EPYC).", "r²SCAN+rVV10 single points for the adatom's vibrations in the DFT code, 2 runs (97 atoms): 27 to 31 s each on one H100.", "PBEsol relaxation of a bulk metal in the DFT code (1 atoms): 8 s on 8 vCPUs (AMD EPYC).", "PBEsol relaxation of a clean slab, 2 runs (96 atoms): 76 to 498 s each on 16 vCPUs (Intel Xeon).", "PBEsol single point of a clean slab, with the search for lower states, in the DFT code (96 atoms): 527 s on 16 vCPUs (Intel Xeon).", "PBEsol states of a free atom in the DFT code (1 atoms): 70 s on 8 vCPUs (AMD EPYC).", "PBEsol points that settle a minimum, and its search for lower states, in the DFT code (97 atoms): 42 s on one H100.", "PBEsol points that settle a saddle, and its search for lower states, in the DFT code, 2 runs (97 atoms): 40 to 61 s each on one H100.", "RPBE relaxation of a bulk metal in the DFT code (1 atoms): 8 s on 8 vCPUs (AMD EPYC).", "RPBE relaxation of a clean slab, 2 runs (96 atoms): 34 to 669 s each on 16 vCPUs (AMD EPYC).", "RPBE single point of a clean slab, with the search for lower states, in the DFT code (96 atoms): 440 s on 16 vCPUs (AMD EPYC).", "RPBE states of a free atom in the DFT code (1 atoms): 39 s on 8 vCPUs (AMD EPYC).", "RPBE points that settle a minimum, and its search for lower states, in the DFT code (97 atoms): 31 s on one H100.", "RPBE points that settle a saddle, and its search for lower states, in the DFT code, 2 runs (97 atoms): 42 to 46 s each on one H100."]}